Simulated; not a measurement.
{"formula": "K3NaRe2O9", "space_group": "P6_3/mmc", "property": "electronic permittivity and Born charges", "method": {"name": "HSE06 perturbation theory, with the ions held, on the structure from r²SCAN", "program": "dft", "known_error": "In our tests of HSE06 on 19 crystals without moments, the electronic permittivity was typically 2% from the measured one, and at worst 35% too low."}, "notes": ["The indices and the reflectance, at normal incidence, hold well below the gap and above the vibrations, and the polarisability is by Clausius and Mossotti's relation. A single permittivity is a mean over directions, and the single index and the reflectance follow from the mean electronic permittivity. The principal indices are listed lowest first, and the birefringence is their spread.", "Tensors have x along a and y in the plane of a and b, and a Born tensor is that of the atom at its site's listed position, with a row for each direction of the field. An element's sites are numbered in the structure's order.", "The values leave out spin–orbit coupling.", "The remaining notes are on the crystal's structure and ground state.", "The gap in r²SCAN is typically 20 to 30% too narrow, by our tests."], "caution": "Some of these results are doubtful; see the notes after them.", "structure": {"cell": {"a": 5.997, "c": 14.309}, "sites": [["K", "2b", 0, 0, 0.25], ["K", "4f", "1/3", "2/3", 0.1155], ["Na", "2a", 0, 0, 0], ["Re", "4f", "1/3", "2/3", 0.6488], ["O", "6h", 0.5298, 0.0596, 0.25], ["O", "12k", 0.1819, 0.3638, 0.5935]], "relaxed_in": "r²SCAN", "starting_structure": "a calculated one from the Materials Project"}, "values": {"electronic_permittivity": 2.93, "refractive_index": 1.71, "principal_refractive_indices": [1.695, 1.695, 1.741], "birefringence": 0.047, "reflectance_below_the_gap": 0.069, "electronic_polarisability_Å3_per_formula_unit": 20.8, "electronic_permittivity_tensor": [[2.87, 0, 0], [0, 2.87, 0], [0, 0, 3.03]], "born_charges_e": [{"site": "K1", "mean": 1.16, "tensor": [[1.41, 0, 0], [0, 1.41, 0], [0, 0, 0.66]]}, {"site": "K2", "mean": 1.26, "tensor": [[1.28, 0, 0], [0, 1.28, 0], [0, 0, 1.22]]}, {"site": "Na", "mean": 1.53, "tensor": [[1.49, 0, 0], [0, 1.49, 0], [0, 0, 1.62]]}, {"site": "Re", "mean": 4.65, "tensor": [[4.4, 0, 0], [0, 4.4, 0], [0, 0, 5.15]]}, {"site": "O1", "mean": -1.76, "tensor": [[-0.91, 0, 0], [0, -2.21, 0], [0, 0, -2.15]]}, {"site": "O2", "mean": -1.54, "tensor": [[-0.81, 0, 0], [0, -2.38, -0.66], [0, -1.09, -1.43]]}]}, "ground_state": {"method": "r²SCAN", "program": "dft", "energy_above_hull_meV_per_atom": 0, "magnetic_order": "none"}, "notes_on_the_results": {"notes": ["The structure's stability wasn't tested in HSE06. In r²SCAN a vibration at Γ is imaginary, at 128i cm⁻¹."]}, "run_times": {"this_property": ["HSE06 single point (30 atoms, 18 k-points): 31 s on 16 vCPUs (Intel Xeon).", "HSE06 DFPT permittivity and Born charges with their ground state (30 atoms, 18 k-points, further k-points of its own for the field's response): 94 s on 32 vCPUs (Intel Xeon).", "Together these used 58 vCPU-minutes."]}}